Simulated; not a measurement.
{"series": "on α-cristobalite SiO₂(101) with 4.9 single silanols per nm²: first VOCl₃ binds at O–H and loses Cl as HCl; and in this step HY replaces the grafted group's Cl with Y, releasing HCl", "what_changes": "the molecule HY", "about": "These values are gathered from the members' own records, and the series may have further members that aren't given here. A pair of members is compared in the methods that have both. The methods disagree on it if two put it in opposite orders, each by more than any stated margin, and it's otherwise too close to tell if one is within that margin. Signs are counted likewise. A percentage is null where the mean size is within the margin. Agreement between methods doesn't show that they're right.", "quantities": [{"quantity": "the barrier from the lowest earlier minimum on the surface to the saddle, in eV", "methods_and_checks": ["Plane-wave PAW DFT on slabs in the DFT code, with no zero-point terms. A learned potential proposed the structures, r²SCAN+rVV10 converged them, and any other method is a single point on those. This sort of step missed our check against measurements. Against 4 measured apparent activation energies, of silanes with silica's OH and of water with Al–CH₃, with zero-point terms added, r²SCAN+rVV10 was off by 0.27 eV on average (31% of their mean size), and too low in 2. On the same structures the error was 0.26 eV (30%) in HSE06-D3(BJ), 0.28 eV (33%) in rev-vdW-DF2, 0.48 eV (56%) in RPBE. Of 5 differences over 0.3 eV between those cases, r²SCAN+rVV10 had the right sign in 3, and was off by 0.45 eV (55%) on average. One reference was measured in supercritical CO₂, and one is our slope through two measured rates. No barrier of a metal precursor, or on a nitride, was checked. As a rough test of energies, one molecule's ligand exchanges in r²SCAN+rVV10 released this share of a whole cycle's measured heat, which includes the film's condensation: 72% for Al₂O₃. RPBE has no dispersion term, so can put a state that dispersion binds, as it does a large adsorbed molecule, far too high. The methods' agreement is therefore also counted without it. A value “on a cluster” is a hybrid's on the slab, corrected to the named method on a cluster that is cut from it, and so isn't independent of that hybrid's."], "members": [{"member": "H₂O", "r²SCAN+rVV10": 0.68, "HSE06-D3(BJ)": 0.76, "rev-vdW-DF2": 0.74, "RPBE": 1.18, "ωB97M-V": 0.81}, {"member": "NH₃", "r²SCAN+rVV10": 1.17, "HSE06-D3(BJ)": 1.13, "rev-vdW-DF2": 1.1, "RPBE": 1.28, "ωB97M-V": 1.28}], "agreement": {"margin": 0.03, "all methods but RPBE": {"on_each_member's_sign": {"agree": 2, "disagree": 0}, "on_each_pair's_order": {"agree": 1, "disagree": 0}}, "all methods": {"on_each_member's_sign": {"agree": 2, "disagree": 0}, "on_each_pair's_order": {"agree": 1, "disagree": 0}}, "HSE06-D3(BJ) against r²SCAN+rVV10": {"on_each_member's_sign": {"agree": 2, "disagree": 0}, "on_each_pair's_order": {"agree": 1, "disagree": 0}, "mean_difference": 0.02, "mean_absolute_difference_as_percent_of_the_mean_size": 6.5, "mean_absolute_difference_in_changes_between_members_as_percent_of_their_mean_size": 24.5}, "rev-vdW-DF2 against r²SCAN+rVV10": {"on_each_member's_sign": {"agree": 2, "disagree": 0}, "on_each_pair's_order": {"agree": 1, "disagree": 0}, "mean_difference": -0.005, "mean_absolute_difference_as_percent_of_the_mean_size": 7.0, "mean_absolute_difference_in_changes_between_members_as_percent_of_their_mean_size": 26.5}, "ωB97M-V against r²SCAN+rVV10": {"on_each_member's_sign": {"agree": 2, "disagree": 0}, "on_each_pair's_order": {"agree": 1, "disagree": 0}, "mean_difference": 0.12, "mean_absolute_difference_as_percent_of_the_mean_size": 13.0, "mean_absolute_difference_in_changes_between_members_as_percent_of_their_mean_size": 4.1}, "RPBE against r²SCAN+rVV10": {"on_each_member's_sign": {"agree": 2, "disagree": 0}, "on_each_pair's_order": {"agree": 1, "disagree": 0}, "mean_difference": 0.305, "mean_absolute_difference_as_percent_of_the_mean_size": 33.0, "mean_absolute_difference_in_changes_between_members_as_percent_of_their_mean_size": 79.6}}}, {"quantity": "the largest rise on the whole way from the reactants to the products, any desorption included, in eV", "methods_and_checks": ["Plane-wave PAW DFT on slabs in the DFT code, with no zero-point terms. A learned potential proposed the structures, r²SCAN+rVV10 converged them, and any other method is a single point on those. This sort of step missed our check against measurements. Against 4 measured apparent activation energies, of silanes with silica's OH and of water with Al–CH₃, with zero-point terms added, r²SCAN+rVV10 was off by 0.27 eV on average (31% of their mean size), and too low in 2. On the same structures the error was 0.26 eV (30%) in HSE06-D3(BJ), 0.28 eV (33%) in rev-vdW-DF2, 0.48 eV (56%) in RPBE. Of 5 differences over 0.3 eV between those cases, r²SCAN+rVV10 had the right sign in 3, and was off by 0.45 eV (55%) on average. One reference was measured in supercritical CO₂, and one is our slope through two measured rates. No barrier of a metal precursor, or on a nitride, was checked. As a rough test of energies, one molecule's ligand exchanges in r²SCAN+rVV10 released this share of a whole cycle's measured heat, which includes the film's condensation: 72% for Al₂O₃. RPBE has no dispersion term, so can put a state that dispersion binds, as it does a large adsorbed molecule, far too high. The methods' agreement is therefore also counted without it. A value “on a cluster” is a hybrid's on the slab, corrected to the named method on a cluster that is cut from it, and so isn't independent of that hybrid's."], "members": [{"member": "H₂O", "r²SCAN+rVV10": 0.91, "HSE06-D3(BJ)": 0.88, "rev-vdW-DF2": 0.86, "RPBE": 1.18, "ωB97M-V": 0.81}, {"member": "NH₃", "r²SCAN+rVV10": 1.51, "HSE06-D3(BJ)": 1.38, "rev-vdW-DF2": 1.36, "RPBE": 1.28, "ωB97M-V": 1.32}], "agreement": {"margin": 0.03, "all methods but RPBE": {"on_each_member's_sign": {"agree": 2, "disagree": 0}, "on_each_pair's_order": {"agree": 1, "disagree": 0}}, "all methods": {"on_each_member's_sign": {"agree": 2, "disagree": 0}, "on_each_pair's_order": {"agree": 1, "disagree": 0}}, "HSE06-D3(BJ) against r²SCAN+rVV10": {"on_each_member's_sign": {"agree": 2, "disagree": 0}, "on_each_pair's_order": {"agree": 1, "disagree": 0}, "mean_difference": -0.08, "mean_absolute_difference_as_percent_of_the_mean_size": 6.6, "mean_absolute_difference_in_changes_between_members_as_percent_of_their_mean_size": 16.7}, "rev-vdW-DF2 against r²SCAN+rVV10": {"on_each_member's_sign": {"agree": 2, "disagree": 0}, "on_each_pair's_order": {"agree": 1, "disagree": 0}, "mean_difference": -0.1, "mean_absolute_difference_as_percent_of_the_mean_size": 8.3, "mean_absolute_difference_in_changes_between_members_as_percent_of_their_mean_size": 16.7}, "ωB97M-V against r²SCAN+rVV10": {"on_each_member's_sign": {"agree": 2, "disagree": 0}, "on_each_pair's_order": {"agree": 1, "disagree": 0}, "mean_difference": -0.145, "mean_absolute_difference_as_percent_of_the_mean_size": 12.0, "mean_absolute_difference_in_changes_between_members_as_percent_of_their_mean_size": 15.0}, "RPBE against r²SCAN+rVV10": {"on_each_member's_sign": {"agree": 2, "disagree": 0}, "on_each_pair's_order": {"agree": 1, "disagree": 0}, "mean_difference": 0.02, "mean_absolute_difference_as_percent_of_the_mean_size": 20.7, "mean_absolute_difference_in_changes_between_members_as_percent_of_their_mean_size": 83.3}}}, {"quantity": "the saddle's energy from the gas, in eV", "methods_and_checks": ["Plane-wave PAW DFT on slabs in the DFT code, with no zero-point terms. A learned potential proposed the structures, r²SCAN+rVV10 converged them, and any other method is a single point on those. This sort of step missed our check against measurements. Against 4 measured apparent activation energies, of silanes with silica's OH and of water with Al–CH₃, with zero-point terms added, r²SCAN+rVV10 was off by 0.27 eV on average (31% of their mean size), and too low in 2. On the same structures the error was 0.26 eV (30%) in HSE06-D3(BJ), 0.28 eV (33%) in rev-vdW-DF2, 0.48 eV (56%) in RPBE. Of 5 differences over 0.3 eV between those cases, r²SCAN+rVV10 had the right sign in 3, and was off by 0.45 eV (55%) on average. One reference was measured in supercritical CO₂, and one is our slope through two measured rates. No barrier of a metal precursor, or on a nitride, was checked. As a rough test of energies, one molecule's ligand exchanges in r²SCAN+rVV10 released this share of a whole cycle's measured heat, which includes the film's condensation: 72% for Al₂O₃. RPBE has no dispersion term, so can put a state that dispersion binds, as it does a large adsorbed molecule, far too high. The methods' agreement is therefore also counted without it. A value “on a cluster” is a hybrid's on the slab, corrected to the named method on a cluster that is cut from it, and so isn't independent of that hybrid's."], "members": [{"member": "H₂O", "r²SCAN+rVV10": -0.03, "HSE06-D3(BJ)": 0.08, "rev-vdW-DF2": 0.07, "RPBE": 0.84, "ωB97M-V": 0.19}, {"member": "NH₃", "r²SCAN+rVV10": 0.24, "HSE06-D3(BJ)": 0.25, "rev-vdW-DF2": 0.27, "RPBE": 0.96, "ωB97M-V": 0.42}], "agreement": {"margin": 0.03, "all methods but RPBE": {"on_each_member's_sign": {"agree": 1, "disagree": 0, "too_close_to_tell": 1}, "on_each_pair's_order": {"agree": 1, "disagree": 0}}, "all methods": {"on_each_member's_sign": {"agree": 1, "disagree": 0, "too_close_to_tell": 1}, "on_each_pair's_order": {"agree": 1, "disagree": 0}}, "HSE06-D3(BJ) against r²SCAN+rVV10": {"on_each_member's_sign": {"agree": 1, "disagree": 0, "too_close_to_tell": 1}, "on_each_pair's_order": {"agree": 1, "disagree": 0}, "mean_difference": 0.06, "mean_absolute_difference_as_percent_of_the_mean_size": 44.4, "mean_absolute_difference_in_changes_between_members_as_percent_of_their_mean_size": 37.0}, "rev-vdW-DF2 against r²SCAN+rVV10": {"on_each_member's_sign": {"agree": 1, "disagree": 0, "too_close_to_tell": 1}, "on_each_pair's_order": {"agree": 1, "disagree": 0}, "mean_difference": 0.065, "mean_absolute_difference_as_percent_of_the_mean_size": 48.1, "mean_absolute_difference_in_changes_between_members_as_percent_of_their_mean_size": 25.9}, "ωB97M-V against r²SCAN+rVV10": {"on_each_member's_sign": {"agree": 1, "disagree": 0, "too_close_to_tell": 1}, "on_each_pair's_order": {"agree": 1, "disagree": 0}, "mean_difference": 0.2, "mean_absolute_difference_as_percent_of_the_mean_size": 148.1, "mean_absolute_difference_in_changes_between_members_as_percent_of_their_mean_size": 14.8}, "RPBE against r²SCAN+rVV10": {"on_each_member's_sign": {"agree": 1, "disagree": 0, "too_close_to_tell": 1}, "on_each_pair's_order": {"agree": 1, "disagree": 0}, "mean_difference": 0.795, "mean_absolute_difference_as_percent_of_the_mean_size": 588.9, "mean_absolute_difference_in_changes_between_members_as_percent_of_their_mean_size": 55.6}}}, {"quantity": "the adsorption energy, in eV", "methods_and_checks": ["Plane-wave PAW DFT on slabs in the DFT code, with no zero-point terms. A learned potential proposed the structures, r²SCAN+rVV10 converged them, and any other method is a single point on those. This sort of step missed our check against measurements. Against 4 measured apparent activation energies, of silanes with silica's OH and of water with Al–CH₃, with zero-point terms added, r²SCAN+rVV10 was off by 0.27 eV on average (31% of their mean size), and too low in 2. On the same structures the error was 0.26 eV (30%) in HSE06-D3(BJ), 0.28 eV (33%) in rev-vdW-DF2, 0.48 eV (56%) in RPBE. Of 5 differences over 0.3 eV between those cases, r²SCAN+rVV10 had the right sign in 3, and was off by 0.45 eV (55%) on average. One reference was measured in supercritical CO₂, and one is our slope through two measured rates. No barrier of a metal precursor, or on a nitride, was checked. As a rough test of energies, one molecule's ligand exchanges in r²SCAN+rVV10 released this share of a whole cycle's measured heat, which includes the film's condensation: 72% for Al₂O₃. RPBE has no dispersion term, so can put a state that dispersion binds, as it does a large adsorbed molecule, far too high. The methods' agreement is therefore also counted without it. A value “on a cluster” is a hybrid's on the slab, corrected to the named method on a cluster that is cut from it, and so isn't independent of that hybrid's."], "members": [{"member": "H₂O", "r²SCAN+rVV10": -0.71, "HSE06-D3(BJ)": -0.68, "rev-vdW-DF2": -0.67, "RPBE": -0.34, "ωB97M-V": -0.62}, {"member": "NH₃", "r²SCAN+rVV10": -0.93, "HSE06-D3(BJ)": -0.88, "rev-vdW-DF2": -0.83, "RPBE": -0.32, "ωB97M-V": -0.86}], "agreement": {"margin": 0.03, "all methods but RPBE": {"on_each_member's_sign": {"agree": 2, "disagree": 0}, "on_each_pair's_order": {"agree": 1, "disagree": 0}}, "all methods": {"on_each_member's_sign": {"agree": 2, "disagree": 0}, "on_each_pair's_order": {"agree": 0, "disagree": 0, "too_close_to_tell": 1}}, "HSE06-D3(BJ) against r²SCAN+rVV10": {"on_each_member's_sign": {"agree": 2, "disagree": 0}, "on_each_pair's_order": {"agree": 1, "disagree": 0}, "mean_difference": 0.04, "mean_absolute_difference_as_percent_of_the_mean_size": 4.9, "mean_absolute_difference_in_changes_between_members_as_percent_of_their_mean_size": 9.1}, "rev-vdW-DF2 against r²SCAN+rVV10": {"on_each_member's_sign": {"agree": 2, "disagree": 0}, "on_each_pair's_order": {"agree": 1, "disagree": 0}, "mean_difference": 0.07, "mean_absolute_difference_as_percent_of_the_mean_size": 8.5, "mean_absolute_difference_in_changes_between_members_as_percent_of_their_mean_size": 27.3}, "ωB97M-V against r²SCAN+rVV10": {"on_each_member's_sign": {"agree": 2, "disagree": 0}, "on_each_pair's_order": {"agree": 1, "disagree": 0}, "mean_difference": 0.08, "mean_absolute_difference_as_percent_of_the_mean_size": 9.8, "mean_absolute_difference_in_changes_between_members_as_percent_of_their_mean_size": 9.1}, "RPBE against r²SCAN+rVV10": {"on_each_member's_sign": {"agree": 2, "disagree": 0}, "on_each_pair's_order": {"agree": 0, "disagree": 0, "too_close_to_tell": 1}, "mean_difference": 0.49, "mean_absolute_difference_as_percent_of_the_mean_size": 59.8, "mean_absolute_difference_in_changes_between_members_as_percent_of_their_mean_size": 109.1}}}, {"quantity": "the reaction energy, in eV", "methods_and_checks": ["Plane-wave PAW DFT on slabs in the DFT code, with no zero-point terms. A learned potential proposed the structures, r²SCAN+rVV10 converged them, and any other method is a single point on those. This sort of step missed our check against measurements. Against 4 measured apparent activation energies, of silanes with silica's OH and of water with Al–CH₃, with zero-point terms added, r²SCAN+rVV10 was off by 0.27 eV on average (31% of their mean size), and too low in 2. On the same structures the error was 0.26 eV (30%) in HSE06-D3(BJ), 0.28 eV (33%) in rev-vdW-DF2, 0.48 eV (56%) in RPBE. Of 5 differences over 0.3 eV between those cases, r²SCAN+rVV10 had the right sign in 3, and was off by 0.45 eV (55%) on average. One reference was measured in supercritical CO₂, and one is our slope through two measured rates. No barrier of a metal precursor, or on a nitride, was checked. As a rough test of energies, one molecule's ligand exchanges in r²SCAN+rVV10 released this share of a whole cycle's measured heat, which includes the film's condensation: 72% for Al₂O₃. RPBE has no dispersion term, so can put a state that dispersion binds, as it does a large adsorbed molecule, far too high. The methods' agreement is therefore also counted without it. A value “on a cluster” is a hybrid's on the slab, corrected to the named method on a cluster that is cut from it, and so isn't independent of that hybrid's."], "members": [{"member": "H₂O", "r²SCAN+rVV10": 0.03, "HSE06-D3(BJ)": 0.07, "rev-vdW-DF2": 0.04, "RPBE": 0.11, "ωB97M-V": 0.0}, {"member": "NH₃", "r²SCAN+rVV10": 0.37, "HSE06-D3(BJ)": 0.35, "rev-vdW-DF2": 0.37, "RPBE": 0.57, "ωB97M-V": 0.31}], "agreement": {"margin": 0.03, "all methods but RPBE": {"on_each_member's_sign": {"agree": 1, "disagree": 0, "too_close_to_tell": 1}, "on_each_pair's_order": {"agree": 1, "disagree": 0}}, "all methods": {"on_each_member's_sign": {"agree": 1, "disagree": 0, "too_close_to_tell": 1}, "on_each_pair's_order": {"agree": 1, "disagree": 0}}, "HSE06-D3(BJ) against r²SCAN+rVV10": {"on_each_member's_sign": {"agree": 1, "disagree": 0, "too_close_to_tell": 1}, "on_each_pair's_order": {"agree": 1, "disagree": 0}, "mean_difference": 0.01, "mean_absolute_difference_as_percent_of_the_mean_size": 15.0, "mean_absolute_difference_in_changes_between_members_as_percent_of_their_mean_size": 17.6}, "rev-vdW-DF2 against r²SCAN+rVV10": {"on_each_member's_sign": {"agree": 1, "disagree": 0, "too_close_to_tell": 1}, "on_each_pair's_order": {"agree": 1, "disagree": 0}, "mean_difference": 0.005, "mean_absolute_difference_as_percent_of_the_mean_size": 2.5, "mean_absolute_difference_in_changes_between_members_as_percent_of_their_mean_size": 2.9}, "ωB97M-V against r²SCAN+rVV10": {"on_each_member's_sign": {"agree": 1, "disagree": 0, "too_close_to_tell": 1}, "on_each_pair's_order": {"agree": 1, "disagree": 0}, "mean_difference": -0.045, "mean_absolute_difference_as_percent_of_the_mean_size": 22.5, "mean_absolute_difference_in_changes_between_members_as_percent_of_their_mean_size": 8.8}, "RPBE against r²SCAN+rVV10": {"on_each_member's_sign": {"agree": 1, "disagree": 0, "too_close_to_tell": 1}, "on_each_pair's_order": {"agree": 1, "disagree": 0}, "mean_difference": 0.14, "mean_absolute_difference_as_percent_of_the_mean_size": 70.0, "mean_absolute_difference_in_changes_between_members_as_percent_of_their_mean_size": 35.3}}}]}